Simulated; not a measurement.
{"formula": "PdPt6In", "space_group": "P4/mmm", "property": "optical response and colour of a metal", "method": {"name": "r²SCAN", "program": "dft", "known_error": "In our tests on 21 metals, its reflectance near 633 nm missed the measured one by 4 percentage points in the median, but by 19 to 28 in copper, TiN and AuAl₂, and in an earlier test by 38 in VN."}, "notes": ["The spectrum is that of independent particles, without local fields or spin–orbit coupling. The free electrons' damping isn't calculated, but taken as 0.1 eV. The transitions between bands are smeared by 0.1 eV, and their lifetimes, which would smooth peaks and dips, are left out.", "A reflectance is a flat surface's at normal incidence, and the colour is that of its mirror reflection in daylight. They and ε are means over polarisations. The film is free-standing and has that mean ε, and the sunlight is AM1.5G. The sphere is far smaller than the wavelength, and a value for a range is a mean over photon energy.", "The lowest plasmon is taken as the first energy at which ε₁ rises through zero with an ε₂ under 2, or under 5 if that zero is sharp."], "structure": {"cell": {"a": 3.98, "c": 7.911}, "sites": [["Pd", "1a", 0, 0, 0], ["Pt", "1c", 0.5, 0.5, 0], ["Pt", "1d", 0.5, 0.5, 0.5], ["Pt", "4i", 0, 0.5, 0.2466], ["In", "1b", 0, 0, 0.5]], "relaxed_in": "r²SCAN", "starting_structure": "a calculated one from the Alexandria database"}, "values": {"unscreened_plasma_energy_of_free_electrons_eV": 5.6, "least_unscreened_plasma_energy_over_polarisations_eV": 5.34, "polarisation_of_plasmon_and_onset": "none, as they are those of the mean ε", "lowest_plasmon_eV": null, "interband_onset_eV": null, "reflectance_percent": {"450 nm": 62, "550 nm": 68, "633 nm": 70, "650 nm": 71}, "permittivity_at_633_nm": {"ε1": -15, "ε2": 21}, "interband_ε2": {"0.5 eV": 117, "0.75 eV": 70, "1 eV": 45, "1.25 eV": 36, "1.5 eV": 30, "2 eV": 20, "3 eV": 12, "5 eV": 4.9}, "plasmonic_quality_−ε1/ε2_at_633_nm": 0.7, "colour_CIELAB": {"L*": 86, "a*": 0, "b*": 5, "C*": 5}, "sunlight_absorbed_by_an_opaque_piece_percent": 27, "daylight_through_a_10_nm_film_percent": 21, "width_of_hyperbolic_range_eV": 0.0, "absorption_of_a_small_sphere_in_water_um2_per_um3": {"400 to 700 nm": 15, "700 to 1350 nm": 3.1}, "mean_interband_ε2_from_800_to_2500_nm": 54}, "ground_state": {"method": "r²SCAN", "program": "dft", "energy_above_hull_meV_per_atom": 13, "magnetic_order": "none"}, "notes_on_the_results": {"notes": ["The free electrons' plasma energy is 5.60 eV (5.7 across c and 5.3 along c). The mean ε₁ first rises through zero at 5.58 eV, but with an ε₂ of 4.1 that is too damped to count as a plasmon. With such a loss a zero counts only if its width is under a fifth of its energy, and this one's width is 2.11 eV. The mean ε has no plasmon up to 24 eV.", "Up to 8 eV, the mean ε₂ of the transitions between bands has a local peak of 6.1 at 6.6 eV. It is already over 1 at 0.3 eV, the lowest energy that is looked at, so no onset is given.", "At 633 nm, depending on the polarisation, it reflects 71% across c and 68% along c, a contrast of 3 points.", "The absorption of a small sphere of it in water has no strong, clear peak between 0.5 and 5 eV, but rises to 87 μm² per μm³ by 5 eV. The sphere's plasmon needs ε₁ near −3.5 and a small ε₂.", "From 5.54 eV to 5.65 eV, ε₁ is negative for one polarisation and positive for another. But to count as hyperbolic it has to be larger in size than ε₂ in both, and no such range is 0.05 eV wide. Within that stretch it comes nearest at 5.60 eV, where ε is 0.24 + 4.1i across c and −0.24 + 4.1i along c."]}, "run_times": {"this_property": ["r²SCAN single point with independent-particle optics (8 atoms, 486 k-points, 146 bands, k·p interpolation between the k-points): 98 s on 4 vCPUs (AMD EPYC)."]}}